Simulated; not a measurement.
{"material": "amorphous SiO₂/largely crystalline HfO₂ with an oxide layer of 75% Ti and 25% Li", "family": "dipole layers between amorphous silica and largely crystalline hafnia", "design": {"dopant": "Li", "codopant": "Ti", "share": 75}, "added_cations_1e14_per_cm2": {"Li": 1.81, "Ti": 5.44}, "method": "Learned potentials made this structure. NEP89 quenched the two films, and PET-MAD relaxed them, and then, with every mass set to 25 u, melted the middle of the stack at 5000 K, held it at 3200 K for 4.5 ps, cooled it to 1400 K in 9 ps and then to 100 K, and relaxed it. r²SCAN at 500 eV (PAW, Γ point, dipole correction) then relaxed it for up to 12 steps, towards 0.12 eV/Å. Atoms tagged 0 stayed where the potentials put them, and those tagged 2 moved as one body. The undoped stacks' and crystalline oxides' values were calculated beforehand in the DFT code, with the same PAW files. A threshold shift is the vacuum step of a blank, which is the same stack with a layer of HfO₂, less this stack's.", "check_against_measurements": "This method missed its check: for six elements, differences between mean shifts were 0.32 V off, where 0.25 was allowed and predicting no change gives 0.44. That supports a large change's direction, and not its size. The other quantities are unchecked. No measured shift was compared for Li. Measured with Ti alone, in other stacks: about +0.25 V for 1 nm of its oxide (Maeng et al., Applied Physics Letters 96, 082905, 2010).", "limits": "There is no silicon channel, gate metal or fixed charge, and the layer was put at the interface by hand. The potentials have no explicit long-range electrostatics. PET-MAD's energies favour large dipoles more than r²SCAN's do, so it probably exaggerates differences between layers. The slab's free faces can set its gap. The melt's height is fixed by an assumed volume for each oxide, which the added thickness mostly repeats.", "note": "This is one small glass. Its step scatters from glass to glass by 0.6 to 1.2 V, depending on the layer, so only the mean of many is a prediction. A state's shares are as the DFT code divides it among the atoms, and another division would give other shares.", "zero_of_the_shifts": "The blank only adds HfO₂ to HfO₂, which should shift nothing, yet its vacuum step lies 0.26 ± 0.05 V from that of the stack with no layer, for an unknown cause. So the zero of these shifts is unsure by about that much, and those from the blank were mostly more negative than the measured ones.", "threshold_shift_of_all_cells_V": {"mean": -0.454, "standard_error": 0.077, "cells": 128, "mean_from_the_stack_with_no_layer": -0.189}, "r2SCAN": {"vacuum_step_hafnia_less_silica_eV": -1.824, "slab_gap_eV": 3.524, "highest_filled_state_shares": {"O": 0.95, "Si": 0.01, "Hf": 0.02, "Li": 0.0, "Ti": 0.02}, "lowest_empty_state_shares": {"O": 0.2, "Si": 0.0, "Hf": 0.03, "Li": 0.0, "Ti": 0.76}, "threshold_shift_V": 0.128, "largest_force_left_eV_per_angstrom": 0.075, "dopants": {"Li": {"effective_coordination_number": 3.92, "oxygen_bond_angstrom": 2.099, "share_of_its_oxygens_on_Si": 0.25, "share_of_its_oxygens_on_Hf": 0.62}, "Ti": {"effective_coordination_number": 4.25, "oxygen_bond_angstrom": 1.854, "share_of_its_oxygens_on_Si": 0.32, "share_of_its_oxygens_on_Hf": 0.6}}, "Si_O_Si_bridges": 42, "oxygens_on_one_Si": 12, "O_O_bonds": 0}, "structure_from_the_learned_potentials": {"cell_angstrom": [10.5, 10.5, 29.0], "elements": "O O O O O Si Si O O O O O O O Si O O Si O O O Si Si Si Si O O Si O O O Si O Si O O O O O O O Si O O O Si O Si O O Si Si O O Si O Si O O Si Si O O O Si O Si O O Si O Si O O O O Hf Hf O Hf Hf O O O O O O O O Hf O O Hf Hf O Hf O Hf Hf O O O Hf O Hf Hf O Hf O Hf O O O O Hf O Hf Hf O Hf O Hf O Hf O O O O O O O O O O O O O O O Hf Hf Hf O O Li O Ti O O Ti O O Ti Ti O O Ti O Ti O Li O O O O", "tags": "000100001100000111100001011101001111100100100110101111101101001110011110211212212211111222212122211111211222112122121222111211122212112221212112111111111111111111111", "positions_angstrom": [[8.595, 2.858, 5.492], [7.49, 2.323, 7.803], [4.572, 2.184, 8.087], [5.29, 6.433, 11.72], [8.938, 7.068, 8.744], [7.246, 3.088, 6.394], [4.482, 1.883, 6.498], [7.182, 4.684, 6.676], [6.842, 4.275, 11.605], [4.725, 0.146, 9.728], [0.291, 10.341, 8.157], [3.583, 8.041, 6.041], [9.866, 8.601, 6.451], [5.073, 6.066, 6.605], [10.054, 2.414, 6.095], [9.191, 3.446, 12.008], [2.84, 6.196, 12.262], [4.536, 1.745, 9.644], [3.146, 2.088, 10.424], [5.875, 2.416, 5.814], [7.478, 7.368, 6.642], [3.532, 6.531, 6.645], [8.811, 2.454, 8.725], [5.436, 8.025, 11.41], [6.568, 6.095, 7.179], [8.62, 3.802, 9.557], [2.199, 10.221, 10.542], [5.787, 3.152, 11.967], [2.935, 6.519, 8.165], [3.619, 4.956, 10.057], [10.207, 0.818, 5.757], [3.209, 9.513, 6.628], [4.439, 4.001, 12.338], [10.067, 8.799, 12.0], [10.495, 9.965, 13.059], [1.158, 1.914, 12.087], [9.019, 1.159, 9.653], [2.65, 5.409, 5.831], [6.499, 6.269, 8.8], [5.702, 2.34, 10.573], [4.184, 0.282, 6.253], [2.167, 3.931, 6.372], [1.186, 5.709, 10.16], [8.343, 9.506, 8.27], [10.048, 2.59, 7.705], [7.67, 6.875, 9.801], [6.295, 2.247, 13.204], [9.527, 10.202, 9.167], [8.452, 5.965, 10.9], [0.786, 3.398, 5.669], [4.073, 5.391, 11.556], [2.379, 1.08, 11.469], [9.852, 9.368, 10.502], [4.11, 8.302, 10.488], [1.28, 6.156, 11.755], [2.064, 4.099, 8.006], [3.495, 9.593, 9.76], [3.294, 0.499, 12.695], [1.741, 9.798, 6.033], [8.322, 4.36, 11.034], [8.673, 8.107, 7.475], [3.147, 9.31, 8.231], [0.707, 7.64, 11.94], [5.327, 8.965, 12.751], [5.951, 2.253, 14.81], [3.262, 2.797, 5.967], [2.335, 5.307, 9.077], [6.852, 8.083, 10.563], [8.044, 3.762, 18.038], [5.946, 5.458, 15.387], [8.709, 8.119, 12.546], [0.245, 10.005, 6.567], [3.95, 2.674, 23.441], [1.356, 1.434, 15.046], [2.71, 5.709, 18.908], [1.508, 2.674, 23.501], [3.729, 0.729, 19.383], [2.657, 4.423, 23.076], [9.158, 7.923, 21.487], [0.152, 3.243, 13.196], [0.069, 6.172, 21.977], [9.198, 9.678, 23.437], [7.693, 8.905, 15.018], [9.554, 3.217, 14.858], [9.634, 6.794, 14.91], [2.56, 9.648, 19.612], [0.052, 2.651, 17.503], [9.198, 2.677, 23.44], [6.756, 2.675, 23.494], [2.656, 0.923, 23.075], [6.437, 0.926, 21.676], [5.657, 6.334, 19.627], [7.903, 4.425, 23.068], [9.718, 4.575, 18.99], [1.508, 9.671, 23.5], [0.071, 2.675, 21.971], [9.16, 0.931, 21.483], [7.865, 9.697, 16.843], [10.246, 0.977, 19.036], [4.956, 4.454, 17.983], [8.256, 6.032, 19.208], [0.998, 8.032, 18.103], [2.657, 7.922, 23.077], [3.456, 0.592, 17.345], [2.433, 9.296, 16.983], [5.319, 6.175, 21.967], [6.433, 4.426, 21.677], [7.904, 7.924, 23.069], [10.326, 5.566, 17.372], [3.695, 3.969, 19.409], [3.91, 0.926, 21.489], [3.666, 7.93, 18.051], [6.757, 6.176, 23.492], [3.95, 9.678, 23.446], [5.659, 8.26, 18.774], [3.908, 7.929, 21.49], [9.348, 7.865, 19.225], [7.906, 0.926, 23.066], [1.185, 0.924, 21.685], [0.072, 9.673, 21.97], [0.244, 6.341, 19.916], [8.788, 2.428, 16.448], [1.015, 0.303, 17.642], [5.319, 2.675, 21.968], [10.26, 9.619, 19.892], [10.353, 2.798, 19.924], [5.988, 9.147, 17.079], [1.183, 4.426, 21.69], [1.51, 6.172, 23.508], [3.953, 6.175, 23.444], [5.292, 9.92, 19.828], [6.758, 9.676, 23.495], [2.513, 2.407, 19.018], [5.019, 2.494, 19.885], [9.154, 4.431, 21.484], [3.906, 4.429, 21.487], [9.198, 6.174, 23.448], [6.732, 5.929, 16.789], [1.185, 7.919, 21.688], [1.93, 2.068, 16.89], [5.319, 9.676, 21.971], [2.18, 7.618, 19.588], [7.608, 8.884, 19.076], [6.435, 7.926, 21.678], [3.234, 7.213, 14.542], [3.422, 9.177, 15.099], [0.102, 7.061, 16.393], [1.991, 6.699, 16.061], [2.625, 3.964, 16.681], [6.691, 5.148, 18.388], [0.843, 8.997, 15.65], [8.474, 0.837, 18.189], [8.123, 7.461, 14.126], [0.26, 10.46, 14.8], [7.023, 1.658, 15.859], [4.745, 1.172, 14.875], [3.173, 5.649, 16.926], [4.435, 6.032, 15.575], [4.334, 10.16, 13.891], [6.772, 6.175, 14.216], [7.249, 0.305, 19.785], [9.168, 8.186, 17.214], [0.683, 5.059, 12.77], [5.829, 3.84, 15.213], [9.297, 0.484, 15.744]]}, "structure_after_r2SCAN": {"cell_angstrom": [10.5, 10.5, 29.0], "elements": "O O O O O Si Si O O O O O O O Si O O Si O O O Si Si Si Si O O Si O O O Si O Si O O O O O O O Si O O O Si O Si O O Si Si O O Si O Si O O Si Si O O O Si O Si O O Si O Si O O O O Hf Hf O Hf Hf O O O O O O O O Hf O O Hf Hf O Hf O Hf Hf O O O Hf O Hf Hf O Hf O Hf O O O O Hf O Hf Hf O Hf O Hf O Hf O O O O O O O O O O O O O O O Hf Hf Hf O O Li O Ti O O Ti O O Ti Ti O O Ti O Ti O Li O O O O", "tags": "000100001100000111100001011101001111100100100110101111101101001110011110211212212211111222212122211111211222112122121222111211122212112221212112111111111111111111111", "positions_angstrom": [[8.595, 2.858, 5.492], [7.49, 2.323, 7.803], [4.572, 2.184, 8.087], [5.367, 6.369, 11.664], [8.938, 7.068, 8.744], [7.246, 3.088, 6.394], [4.482, 1.883, 6.498], [7.182, 4.684, 6.676], [6.91, 4.198, 11.66], [4.784, 0.1, 9.711], [0.291, 10.341, 8.157], [3.583, 8.041, 6.041], [9.866, 8.601, 6.451], [5.073, 6.066, 6.605], [10.054, 2.414, 6.095], [9.28, 3.429, 11.914], [2.941, 6.13, 12.272], [4.584, 1.7, 9.622], [3.216, 2.021, 10.445], [5.875, 2.416, 5.814], [7.478, 7.368, 6.642], [3.532, 6.531, 6.645], [8.811, 2.454, 8.725], [5.497, 7.967, 11.359], [6.568, 6.095, 7.179], [8.609, 3.824, 9.511], [2.254, 10.145, 10.539], [5.845, 3.06, 11.922], [2.935, 6.519, 8.165], [3.635, 4.926, 10.034], [10.207, 0.818, 5.757], [3.209, 9.513, 6.628], [4.507, 3.927, 12.301], [10.183, 8.733, 11.929], [10.656, 9.856, 13.002], [1.234, 1.791, 12.082], [9.019, 1.16, 9.659], [2.65, 5.409, 5.831], [6.499, 6.269, 8.8], [5.775, 2.33, 10.488], [4.184, 0.282, 6.253], [2.167, 3.931, 6.372], [1.206, 5.673, 10.173], [8.343, 9.506, 8.27], [10.048, 2.59, 7.705], [7.685, 6.853, 9.788], [6.335, 2.054, 13.082], [9.527, 10.202, 9.167], [8.443, 5.94, 10.898], [0.786, 3.398, 5.669], [4.15, 5.32, 11.518], [2.468, 0.981, 11.468], [9.923, 9.352, 10.466], [4.166, 8.245, 10.455], [1.376, 6.105, 11.759], [2.064, 4.099, 8.006], [3.552, 9.547, 9.746], [3.398, 0.389, 12.672], [1.741, 9.798, 6.033], [8.344, 4.336, 11.002], [8.673, 8.107, 7.475], [3.147, 9.31, 8.231], [0.846, 7.601, 11.897], [5.441, 8.883, 12.706], [6.144, 2.022, 14.71], [3.262, 2.797, 5.967], [2.335, 5.307, 9.077], [6.903, 8.084, 10.532], [8.359, 3.362, 17.844], [6.203, 5.206, 15.315], [8.842, 8.017, 12.44], [0.245, 10.005, 6.567], [4.247, 2.176, 23.246], [1.684, 1.07, 15.023], [3.135, 5.328, 18.884], [1.806, 2.175, 23.306], [4.072, 0.299, 19.196], [2.955, 3.925, 22.881], [9.455, 7.424, 21.292], [0.231, 3.16, 13.078], [0.367, 5.674, 21.782], [9.496, 9.18, 23.242], [7.926, 8.575, 14.908], [9.764, 2.922, 14.765], [9.838, 6.475, 14.696], [2.935, 9.129, 19.265], [0.32, 2.308, 17.362], [9.495, 2.179, 23.245], [7.054, 2.177, 23.299], [2.954, 0.424, 22.88], [6.735, 0.427, 21.481], [5.98, 5.897, 19.459], [8.201, 3.926, 22.873], [10.051, 4.099, 18.772], [1.806, 9.173, 23.305], [0.368, 2.176, 21.776], [9.458, 0.433, 21.288], [8.136, 9.29, 16.741], [10.488, 0.508, 18.914], [5.477, 3.863, 17.89], [8.614, 5.557, 19.089], [1.306, 7.537, 17.897], [2.954, 7.423, 22.882], [3.723, 0.22, 17.193], [2.668, 8.94, 16.892], [5.617, 5.677, 21.772], [6.731, 3.927, 21.482], [8.202, 7.426, 22.874], [10.576, 5.194, 17.171], [3.998, 3.494, 19.117], [4.207, 0.427, 21.294], [3.934, 7.358, 17.722], [7.055, 5.677, 23.298], [4.248, 9.179, 23.252], [5.938, 7.801, 18.531], [4.206, 7.431, 21.295], [9.648, 7.362, 19.031], [8.204, 0.427, 22.872], [1.483, 0.426, 21.49], [0.37, 9.174, 21.775], [0.587, 5.859, 19.722], [9.024, 2.042, 16.317], [1.277, -0.07, 17.519], [5.617, 2.176, 21.773], [10.587, 9.116, 19.7], [10.629, 2.321, 19.755], [6.221, 8.861, 16.934], [1.481, 3.927, 21.495], [1.808, 5.674, 23.313], [4.25, 5.677, 23.249], [5.599, 9.419, 19.644], [7.056, 9.177, 23.3], [2.773, 1.903, 18.962], [5.304, 1.976, 19.686], [9.452, 3.932, 21.29], [4.204, 3.93, 21.292], [9.496, 5.676, 23.253], [6.943, 5.731, 16.719], [1.483, 7.421, 21.493], [2.228, 1.729, 16.835], [5.616, 9.177, 21.776], [2.45, 7.143, 19.438], [7.885, 8.366, 18.852], [6.733, 7.428, 21.483], [3.441, 6.922, 14.315], [3.628, 8.904, 14.989], [0.34, 6.684, 16.172], [2.197, 6.201, 15.766], [3.049, 3.618, 16.948], [7.007, 4.764, 18.257], [1.107, 8.623, 15.522], [8.702, 0.416, 18.084], [8.327, 7.181, 13.957], [0.539, 10.163, 14.752], [7.285, 1.348, 15.617], [4.877, 1.024, 14.86], [3.413, 5.473, 16.818], [4.664, 5.713, 15.47], [4.45, 10.019, 13.85], [6.975, 5.9, 14.103], [7.463, -0.12, 19.605], [9.471, 7.791, 17.041], [0.788, 4.991, 12.751], [6.12, 3.593, 15.164], [9.558, 0.112, 15.696]]}, "run_times": ["melt and quench of 2 cells with the learned potential PET-MAD, 64 runs (165 atoms): 2,270 to 5,485 s each on 4 vCPUs (AMD EPYC, Intel Xeon).", "r²SCAN relaxation, 128 runs (165 atoms): 124 to 843 s each on 16 vCPUs (AMD EPYC, Intel Xeon).", "HSE06 single point, 4 runs (165 atoms): 485 to 1,230 s each on 16 vCPUs (AMD EPYC, Intel Xeon)."]}